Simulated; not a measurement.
{"material": "amorphous SiO₂/largely crystalline HfO₂ with an oxide layer of 50% Dy and 50% Sr", "family": "dipole layers between amorphous silica and largely crystalline hafnia", "design": {"dopant": "Dy", "codopant": "Sr", "share": 50}, "added_cations_1e14_per_cm2": {"Dy": 3.63, "Sr": 3.63}, "method": "Learned potentials made this structure. NEP89 quenched the two films, and PET-MAD relaxed them, and then, with every mass set to 25 u, melted the middle of the stack at 5000 K, held it at 3200 K for 4.5 ps, cooled it to 1400 K in 9 ps and then to 100 K, and relaxed it. r²SCAN in our DFT code at 500 eV (PAW, Γ point, dipole correction) then relaxed it for up to 12 steps, towards 0.12 eV/Å. Atoms tagged 0 stayed where the potentials put them, and those tagged 2 moved as one body. The undoped stacks' and crystalline oxides' values were calculated beforehand in our DFT code, with the same PAW files. A threshold shift is the vacuum step of a blank, which is the same stack with a layer of HfO₂, less this stack's. The learned potential is poor for open 4f shells, so it melted Y in place of Dy, and only the DFT relaxation tells the two apart. There Dy is trivalent, with its 4f electrons held in the core, so their levels are left out of the gap.", "check_against_measurements": "This method missed its check: for six elements, differences between mean shifts were 0.32 V off, where 0.25 was allowed and predicting no change gives 0.44. That supports a large change's direction, and not its size. The other quantities are unchecked. Measured with Dy alone, in other stacks: about −0.25 V from a 1 nm cap, of which an unknown share reached the interface (Van Elshocht et al., Journal of Vacuum Science and Technology B 27, 209, 2009). Measured with Sr alone, in other stacks: the most negative of five caps of unknown dose (Kirsch et al., Applied Physics Letters, 2008), whose shifts were 0.25 to 0.6 V in size (Sivasubramani et al., VLSI Symposium 2007).", "limits": "There is no silicon channel, gate metal or fixed charge, and the layer was put at the interface by hand. The potentials have no explicit long-range electrostatics. PET-MAD's energies favour large dipoles more than r²SCAN's do, so it probably exaggerates differences between layers. The slab's free faces can set its gap. The melt's height is fixed by an assumed volume for each oxide, which the added thickness mostly repeats.", "note": "This is one small glass. Its step scatters from glass to glass by 0.6 to 1.2 V, depending on the layer, so only the mean of many is a prediction. A state's shares are as our DFT code divides it among the atoms, and another division would give other shares.", "caution": "Some of these results are doubtful; see the notes after them.", "zero_of_the_shifts": "The blank only adds HfO₂ to HfO₂, which should shift nothing, yet its vacuum step lies 0.26 ± 0.05 V from that of the stack with no layer, for an unknown cause. So the zero of these shifts is unsure by about that much, and those from the blank were mostly more negative than the measured ones.", "threshold_shift_of_all_cells_V": {"mean": -0.905, "standard_error": 0.085, "cells": 127, "mean_from_the_stack_with_no_layer": -0.65}, "r2SCAN": {"vacuum_step_hafnia_less_silica_eV": -0.925, "slab_gap_eV": 3.962, "highest_filled_state_shares": {"O": 0.95, "Si": 0.0, "Hf": 0.04, "Dy": 0.01, "Sr": 0.0}, "lowest_empty_state_shares": {"O": 0.41, "Si": 0.0, "Hf": 0.59, "Dy": 0.0, "Sr": 0.0}, "threshold_shift_V": -0.37, "largest_force_left_eV_per_angstrom": 0.052, "dopants": {"Dy": {"effective_coordination_number": 4.89, "oxygen_bond_angstrom": 2.271, "share_of_its_oxygens_on_Si": 0.5, "share_of_its_oxygens_on_Hf": 0.44}, "Sr": {"effective_coordination_number": 4.8, "oxygen_bond_angstrom": 2.511, "share_of_its_oxygens_on_Si": 0.5, "share_of_its_oxygens_on_Hf": 0.55}}, "Si_O_Si_bridges": 40, "oxygens_on_one_Si": 16, "O_O_bonds": 0}, "structure_from_the_learned_potentials": {"cell_angstrom": [10.5, 10.5, 29.0], "elements": "O O Si O O O O Si O O O Si O O O Si O Si Si O O O O O O O Si O Si Si O O O Si O O Si O Si O Si O O O O Si O O Si O Si O O O O Si O O Si O O Si Si O O Si Si O Si Si O O O O Hf O O O O O O O O O Hf Hf O Hf Hf O O Hf O Hf O O O Hf O Hf Hf O O O O O O Hf Hf O O O Hf Hf O O Hf O Hf O O Hf O O O Hf O O O O Hf Hf O Hf O O O Hf O O O O Hf Hf O O Dy O O O Sr Sr O Dy Dy O Sr O Dy O Sr O", "tags": "100010011000011001001011001001101010111110011001111100111000010011110011221211122212221211122112112121212221221112121211222212211112221121112121111111111111111111", "positions_angstrom": [[8.857, 9.634, 9.26], [10.329, 9.98, 5.432], [3.38, 1.358, 6.135], [6.757, 5.049, 8.329], [0.868, 9.31, 9.87], [6.169, 8.656, 5.632], [4.841, 9.188, 7.814], [9.617, 9.12, 13.228], [1.948, 4.322, 12.378], [3.032, 5.545, 5.207], [8.821, 7.913, 5.508], [7.364, 7.682, 6.175], [7.902, 3.769, 6.36], [6.127, 7.408, 15.013], [2.93, 2.502, 10.425], [0.332, 0.782, 6.25], [10.494, 8.426, 7.54], [3.961, 2.182, 9.209], [10.331, 9.633, 8.629], [9.469, 2.91, 8.356], [6.774, 2.216, 12.282], [4.723, 3.605, 8.956], [4.619, 6.2, 9.731], [4.833, 0.858, 9.673], [10.488, 4.592, 6.652], [1.016, 7.548, 5.241], [10.016, 3.768, 9.658], [3.54, 8.05, 5.869], [9.413, 3.357, 6.795], [4.042, 7.311, 10.83], [7.672, 2.64, 15.437], [0.295, 0.471, 7.854], [10.041, 2.956, 11.022], [10.304, 8.426, 5.91], [4.861, 7.108, 12.208], [1.853, 0.997, 5.815], [9.004, 6.288, 10.719], [6.51, 4.512, 13.641], [2.801, 2.985, 12.016], [2.578, 1.486, 15.653], [0.975, 8.066, 10.949], [9.912, 2.078, 5.928], [6.963, 6.157, 5.872], [6.211, 4.521, 10.982], [0.894, 4.507, 9.118], [3.625, 4.202, 5.973], [1.872, 6.428, 7.372], [2.408, 7.292, 11.145], [7.655, 8.508, 9.217], [4.106, 8.831, 10.253], [5.591, 4.869, 9.51], [10.431, 6.969, 10.395], [3.558, 1.579, 7.742], [3.666, 2.724, 5.283], [4.34, 3.434, 12.522], [4.99, 9.785, 9.32], [0.426, 8.551, 12.394], [4.324, 0.111, 5.668], [2.386, 6.914, 5.889], [5.187, 4.408, 6.34], [7.48, 7.823, 7.775], [7.264, 4.181, 15.121], [4.714, 9.126, 6.213], [2.556, 3.998, 7.196], [8.941, 4.986, 9.814], [5.974, 3.567, 12.335], [3.052, 1.981, 17.103], [0.841, 6.072, 14.533], [6.7, 4.818, 6.718], [1.29, 4.928, 7.608], [8.668, 5.033, 15.193], [7.797, 7.31, 10.292], [6.405, 5.724, 23.729], [1.155, 8.478, 21.968], [0.975, 1.337, 14.421], [1.147, 5.75, 21.777], [8.238, 9.163, 17.317], [9.313, 8.364, 14.615], [3.858, 0.704, 17.739], [4.659, 8.48, 21.957], [4.657, 0.505, 21.772], [6.405, 0.474, 23.724], [6.591, 7.123, 20.2], [2.902, 5.725, 23.723], [9.908, 9.598, 22.266], [8.153, 1.761, 23.361], [10.308, 0.767, 16.069], [8.154, 7.01, 23.359], [10.133, 10.147, 17.782], [8.161, 9.093, 12.473], [2.232, 4.336, 19.88], [4.655, 1.762, 23.355], [4.654, 3.228, 21.966], [4.604, 0.539, 19.643], [6.522, 4.36, 20.179], [9.905, 8.162, 23.793], [8.61, 1.238, 17.828], [8.167, 1.24, 19.762], [6.403, 8.165, 23.78], [4.617, 7.332, 19.887], [4.655, 7.015, 23.35], [5.154, 8.126, 18.101], [6.403, 2.915, 23.79], [4.105, 3.256, 17.326], [1.151, 3.226, 21.965], [9.902, 5.721, 23.729], [8.161, 8.475, 21.968], [7.754, 8.468, 19.092], [9.9, 4.344, 22.259], [9.901, 2.913, 23.786], [4.838, 5.452, 18.608], [9.894, 4.707, 20.163], [8.083, 5.539, 19.595], [2.901, 4.346, 22.259], [9.199, 9.889, 19.725], [2.908, 8.164, 23.78], [2.874, 4.952, 17.948], [9.908, 0.472, 23.738], [1.347, 2.206, 19.776], [2.675, 6.81, 19.221], [2.902, 2.914, 23.786], [2.908, 9.597, 22.255], [8.16, 0.499, 21.781], [4.656, 5.75, 21.773], [9.469, 7.203, 19.553], [1.153, 1.761, 23.358], [2.909, 0.473, 23.722], [1.175, 0.457, 18.718], [6.171, 1.891, 19.186], [6.484, 9.906, 20.061], [6.02, 3.718, 18.308], [6.405, 4.346, 22.26], [8.151, 3.221, 21.966], [1.152, 7.012, 23.357], [9.853, 2.128, 20.12], [7.507, 6.616, 17.871], [8.152, 5.749, 21.777], [0.731, 6.136, 19.672], [3.211, 1.783, 20.189], [3.553, 9.281, 20.004], [1.15, 0.503, 21.777], [0.821, 5.529, 17.738], [6.411, 9.597, 22.255], [5.668, 6.651, 16.77], [0.531, 8.495, 17.15], [8.035, 3.97, 18.171], [10.044, 6.852, 16.068], [8.8, 6.017, 12.294], [6.197, 4.657, 16.287], [0.123, 3.032, 14.691], [7.891, 0.112, 15.432], [8.5, 1.023, 11.348], [9.955, 0.222, 13.425], [10.416, 4.659, 13.271], [9.516, 2.944, 16.735], [2.171, 1.756, 12.851], [3.183, 5.922, 13.919], [3.628, 6.185, 16.409], [6.967, 7.191, 13.064], [6.518, 9.49, 9.753], [2.788, 8.938, 17.628], [1.748, 2.843, 17.763]]}, "structure_after_r2SCAN": {"cell_angstrom": [10.5, 10.5, 29.0], "elements": "O O Si O O O O Si O O O Si O O O Si O Si Si O O O O O O O Si O Si Si O O O Si O O Si O Si O Si O O O O Si O O Si O Si O O O O Si O O Si O O Si Si O O Si Si O Si Si O O O O Hf O O O O O O O O O Hf Hf O Hf Hf O O Hf O Hf O O O Hf O Hf Hf O O O O O O Hf Hf O O O Hf Hf O O Hf O Hf O O Hf O O O Hf O O O O Hf Hf O Hf O O O Hf O O O O Hf Hf O O Dy O O O Sr Sr O Dy Dy O Sr O Dy O Sr O", "tags": "100010011000011001001011001001101010111110011001111100111000010011110011221211122212221211122112112121212221221112121211222212211112221121112121111111111111111111", "positions_angstrom": [[8.849, 9.621, 9.245], [10.329, 9.98, 5.432], [3.38, 1.358, 6.135], [6.757, 5.049, 8.329], [0.895, 9.335, 9.835], [6.169, 8.656, 5.632], [4.841, 9.188, 7.814], [9.644, 9.001, 13.04], [1.942, 4.226, 12.262], [3.032, 5.545, 5.207], [8.821, 7.913, 5.508], [7.364, 7.682, 6.175], [7.902, 3.769, 6.36], [6.273, 7.26, 14.756], [2.841, 2.504, 10.268], [0.332, 0.782, 6.25], [10.494, 8.426, 7.54], [3.969, 2.18, 9.18], [10.331, 9.633, 8.629], [9.469, 2.91, 8.356], [6.722, 2.148, 11.879], [4.723, 3.605, 8.956], [4.6, 6.238, 9.565], [4.84, 0.868, 9.658], [10.488, 4.592, 6.652], [1.016, 7.548, 5.241], [10.019, 3.777, 9.636], [3.54, 8.05, 5.869], [9.413, 3.357, 6.795], [4.006, 7.299, 10.689], [7.831, 2.367, 15.098], [0.295, 0.471, 7.854], [10.025, 3.015, 11.027], [10.304, 8.426, 5.91], [4.806, 7.07, 12.064], [1.853, 0.997, 5.815], [9.008, 6.274, 10.596], [6.612, 4.322, 13.429], [2.8, 2.919, 11.868], [2.736, 1.15, 15.269], [0.975, 8.009, 10.805], [9.912, 2.078, 5.928], [6.963, 6.157, 5.872], [6.193, 4.643, 10.93], [0.903, 4.509, 9.116], [3.625, 4.202, 5.973], [1.872, 6.428, 7.372], [2.376, 7.187, 10.93], [7.636, 8.503, 9.217], [4.049, 8.854, 10.214], [5.566, 4.9, 9.454], [10.367, 7.025, 10.167], [3.558, 1.579, 7.742], [3.666, 2.724, 5.283], [4.348, 3.37, 12.327], [4.976, 9.798, 9.317], [0.477, 8.394, 12.283], [4.324, 0.111, 5.668], [2.386, 6.914, 5.889], [5.187, 4.408, 6.34], [7.48, 7.823, 7.775], [7.405, 3.908, 14.846], [4.714, 9.126, 6.213], [2.556, 3.998, 7.196], [8.932, 4.982, 9.687], [5.974, 3.498, 12.128], [3.193, 1.664, 16.714], [0.798, 5.988, 14.336], [6.7, 4.818, 6.718], [1.29, 4.928, 7.608], [8.778, 4.78, 14.929], [7.74, 7.258, 10.242], [6.563, 5.425, 23.294], [1.313, 8.179, 21.534], [1.058, 1.146, 14.145], [1.305, 5.451, 21.342], [8.504, 8.733, 16.967], [9.377, 8.29, 14.441], [4.024, 0.39, 17.324], [4.817, 8.18, 21.522], [4.816, 0.205, 21.337], [6.564, 0.174, 23.29], [6.749, 6.81, 19.796], [3.061, 5.426, 23.288], [10.066, 9.298, 21.831], [8.311, 1.462, 22.927], [10.478, 0.51, 15.789], [8.312, 6.71, 22.924], [10.328, 9.848, 17.458], [8.186, 8.97, 12.296], [2.414, 4.028, 19.474], [4.813, 1.463, 22.92], [4.812, 2.929, 21.531], [4.755, 0.224, 19.222], [6.659, 4.066, 19.774], [10.063, 7.863, 23.359], [8.638, 0.831, 17.409], [8.277, 0.944, 19.344], [6.561, 7.866, 23.346], [4.767, 7.005, 19.502], [4.813, 6.715, 22.915], [5.33, 7.835, 17.733], [6.561, 2.616, 23.355], [4.232, 2.95, 16.93], [1.309, 2.926, 21.531], [10.06, 5.421, 23.294], [8.319, 8.175, 21.534], [7.938, 8.155, 18.75], [10.058, 4.045, 21.824], [10.06, 2.614, 23.352], [4.962, 5.156, 18.235], [10.061, 4.403, 19.748], [8.243, 5.208, 19.178], [3.06, 4.047, 21.824], [9.374, 9.592, 19.368], [3.066, 7.865, 23.345], [2.998, 4.654, 17.55], [10.066, 0.173, 23.303], [1.521, 1.91, 19.378], [2.823, 6.513, 18.823], [3.06, 2.615, 23.351], [3.066, 9.298, 21.82], [8.318, 0.2, 21.346], [4.814, 5.45, 21.338], [9.624, 6.893, 19.142], [1.311, 1.462, 22.923], [3.067, 0.174, 23.288], [1.397, 0.139, 18.343], [6.295, 1.58, 18.782], [6.657, 9.618, 19.649], [6.12, 3.409, 17.937], [6.563, 4.047, 21.825], [8.309, 2.922, 21.531], [1.31, 6.712, 22.923], [9.998, 1.836, 19.526], [7.684, 6.288, 17.477], [8.31, 5.45, 21.342], [0.886, 5.853, 19.257], [3.389, 1.49, 19.764], [3.699, 8.977, 19.598], [1.308, 0.204, 21.342], [0.952, 5.204, 17.359], [6.57, 9.298, 21.82], [5.808, 6.36, 16.428], [0.716, 8.191, 16.88], [8.151, 3.614, 17.813], [9.954, 6.706, 15.884], [8.859, 5.974, 12.16], [6.32, 4.359, 15.992], [0.286, 2.85, 14.515], [7.904, -0.191, 15.252], [8.558, 0.987, 11.242], [10.002, 0.107, 13.147], [10.392, 4.515, 13.149], [9.682, 2.622, 16.489], [2.237, 1.605, 12.594], [3.088, 5.884, 13.669], [3.766, 5.934, 16.051], [6.955, 7.069, 12.769], [6.496, 9.473, 9.756], [2.964, 8.615, 17.224], [1.884, 2.521, 17.363]]}, "notes_on_the_results": {"known_limit": "Where our DFT code holds a lanthanide's 4f shell in the core, it uses pslibrary's PAW files with an added f projector. That projector was set by agreement with VASP, so a repeat in VASP isn't wholly independent. "}, "run_times": ["melt and quench of 2 cells with the learned potential PET-MAD, 64 runs (162 atoms): 2,756 to 5,917 s each on 4 vCPUs (AMD EPYC, Intel Xeon).", "r²SCAN relaxation in our DFT code, 128 runs (162 atoms): 117 to 657 s each on 16 vCPUs (AMD EPYC, Intel Xeon).", "HSE06 single point in our DFT code, 3 runs (162 atoms): 577 to 1,061 s each on 16 vCPUs (AMD EPYC, Intel Xeon)."]}